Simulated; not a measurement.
{"formula": "Tl3PaSn2S6", "space_group": "C2/m", "property": "Bader charges", "method": {"name": "r²SCAN+rVV10, with Bader's analysis of the density", "program": "our DFT code", "known_error": "In our tests on over 100 crystals, our DFT code's and VASP's mean charges of an element differed by 0.01 e in the median, and by about 0.3 e at most, in perchlorates, where our DFT code's match a calculation with all the electrons."}, "notes": ["A Bader charge is not an oxidation state: in a salt it's usually smaller, and in an alloy it also counts how the atoms share the space.", "Our own script averages the atoms' charges, and gives any maximum of the density on a bond between two like atoms of a non-metal or metalloid to those atoms.", "The values leave out spin–orbit coupling.", "The remaining notes are on the crystal's structure and ground state.", "Few compounds of Pa have been made, so a missing competing phase is likelier than usual.", "The gap in r²SCAN+rVV10 is typically 20 to 30% too narrow, by our tests.", "With spin–orbit coupling a gap in r²SCAN+rVV10 is usually too narrow, so it needn't be nearer the real one than the gap without."], "structure": {"cell": {"a": 7.205, "b": 12.347, "c": 7.585, "beta": 107.84}, "sites": [["Tl", "2a", 0, 0, 0], ["Tl", "4g", 0, 0.3284, 0], ["Pa", "2d", 0, 0.5, 0.5], ["Sn", "4h", 0, 0.1672, 0.5], ["S", "4i", 0.2635, 0, 0.7109], ["S", "8j", 0.2201, 0.3446, 0.7]], "relaxed_in": "r²SCAN+rVV10", "starting_structure": "a calculated one from the Alexandria database"}, "values": {"mean_charges_e": {"Tl": 0.6, "Pa": 2.28, "Sn": 1.11, "S": -1.05}, "mean_basin_volumes_Å3": {"Tl": 30.2, "Pa": 19.0, "Sn": 22.3, "S": 27.8}}, "ground_state": {"method": "r²SCAN+rVV10", "program": "our DFT code", "energy_above_hull_meV_per_atom": 0, "magnetic_order": "none"}, "run_times": {"this_property": ["Our DFT code, r²SCAN+rVV10 single point with Bader charges (12 atoms, 135 k-points): 18 s on 16 vCPUs (Intel Xeon)."]}}